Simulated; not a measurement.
{"formula": "Th2S5", "space_group": "Pbcn", "property": "band gap under pressure", "method": {"name": "r²SCAN, from cells of slightly less and more volume with the shape and atoms relaxed, at 0 K", "program": "dft", "known_error": "In our tests of r²SCAN on nine mostly stiff crystals without moments, the gap's dE/d ln V was on average 1.0 eV from the measured one and its dE/dP 7 meV per GPa, though a soft crystal's error per GPa can be many times that."}, "notes": ["The slopes leave out spin–orbit coupling, which can change them.", "The remaining notes are on the crystal's structure and ground state.", "The gap in r²SCAN is typically 20 to 30% too narrow, by our tests."], "values": {"gap_slope_with_pressure_meV_per_GPa": -21.1, "gap_slope_with_log_volume_eV": 2.15, "least_direct_gap_slope_with_log_volume_eV": 2.06, "hydrostatic_bulk_modulus_GPa": 102}, "structure": {"cell": {"a": 7.646, "b": 10.226, "c": 7.686}, "sites": [["Th", "8d", 0.2325, 0.1461, 0.0203], ["S", "4c", 0, 0.7517, 0.25], ["S", "8d", 0.0978, 0.3986, 0.1506], ["S", "8d", 0.1381, 0.1082, 0.389]], "relaxed_in": "r²SCAN", "starting_structure": "a calculated one from the Materials Project"}, "ground_state": {"method": "r²SCAN", "program": "dft", "energy_above_hull_meV_per_atom": 0, "band_gap_eV": 2.1, "band_gap_with_spin_orbit_eV": 2.12, "magnetic_order": "none"}, "notes_on_the_results": {"notes": ["With 2% less and more volume (steps of 0.02 in ln V), and the shape and atoms relaxed, the pressure changes by +2.12 and −1.94 GPa, which is a bulk modulus of 102 GPa. Each 1% of volume changes a by 0.34%, b by 0.29% and c by 0.38%.", "The r²SCAN gap changes by −44 meV when squeezed and by +42 meV when stretched, so dE/d ln V is 2.15 eV and dE/dP is −21.1 meV per GPa.", "The least direct gap changes by −42 meV when squeezed and by +40 meV when stretched, so its dE/d ln V is 2.06 eV and its dE/dP is −20.2 meV per GPa."]}, "run_times": {"this_property": ["r²SCAN relaxation in a fixed cell, 8 runs (28 atoms, 72 k-points): from 19 s (4 steps) to 40 s (6 steps) on 16 vCPUs (AMD EPYC), summing to 4.1 min.", "r²SCAN single point with band energies, 3 runs (28 atoms, 3×3×3 k-mesh, bands at 37 k-points): 16 to 20 s each on 16 vCPUs (AMD EPYC), summing to 56 s.", "Together these used 81 vCPU-minutes."]}}